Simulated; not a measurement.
{"formula": "Tl2TeO3", "space_group": "P2_1/c", "property": "point defect", "of": {"defect": "Tl vacancy", "site": ["Tl", "4e", 0.0044, 0.2348, 0.3854]}, "method": {"name": "r²SCAN+rVV10 supercell at one k-point, searched from several starting structures in PBEsol, corrected for its size, and set against HSE06's band edges", "program": "VASP 6.6.1, with our DFT code for the band edges and the permittivity, and pydefect 0.10.1 for the correction"}, "notes": ["Charges from +3 to −1 were calculated, in a supercell of 48 atoms whose images lie 9.6 Å apart. There, at one mean-value k-point, away from Γ, VASP relaxed 18 defect structures with PBEsol, and then, with r²SCAN+rVV10, the best at each charge that the defect held. A relaxation stops, often at its first step in the second functional, once it is predicted to gain under 4 meV more in the first or 8 meV in the second, and that gain is counted. One that runs out of steps may have up to 50 meV left. The size correction (after Kumagai and Oba) uses a static permittivity of 17 to 20 by axis. Of two sites it is on the one that is lowest at a charge of −1, by 0.09 eV in PBEsol. Its other charges were started only there, and on another site its levels may differ.", "The remaining notes are on the crystal's structure and ground state.", "The gap in r²SCAN+rVV10 is typically 20 to 30% too narrow, by our tests."], "caution": "Some of these results are doubtful; see the notes after them.", "structure": {"cell": {"a": 8.877, "b": 4.824, "c": 11.693, "beta": 109.48}, "sites": [["Tl", "4e", 0.0044, 0.2348, 0.3854], ["Tl", "4e", 0.3079, 0.2305, 0.1884], ["Te", "4e", 0.3339, 0.7494, 0.4291], ["O", "4e", 0.1142, 0.7006, 0.3424], ["O", "4e", 0.3312, 0.1384, 0.4265], ["O", "4e", 0.4078, 0.6956, 0.2976]], "relaxed_in": "r²SCAN+rVV10", "starting_structure": "a calculated one from the Materials Cloud three-dimensional crystals database, as copied in the data set Massive Atomic Diversity"}, "values": {"stable_charges": null, "transition_levels": null, "formation_energy_with_fermi_level_at_valence_band_top_eV": null, "formation_energy_with_fermi_level_in_mid_gap_eV": null}, "ground_state": {"method": "r²SCAN+rVV10", "program": "our DFT code", "energy_above_hull_meV_per_atom": 0, "magnetic_order": "none"}, "notes_on_the_results": {"notes": ["The band edges are HSE06's, by our DFT code, 3.1 eV apart. Aligned by the mean electrostatic potential, HSE06's valence-band top lies 0.28 eV below r²SCAN+rVV10's, and its conduction-band bottom 0.22 eV above r²SCAN+rVV10's, whose gap is 2.60 eV with the supercell's settings. These values leave out spin–orbit coupling, which narrows the ground state's gap by 0.10 eV. Unless it is said below, a deep level stays put while those edges move, so its depth changes by that edge's shift.", "The defect's levels aren't settled, since at a charge of +3, +2 and +1 the whole cell rearranged. Started from the same rearrangement, the perfect supercell gains nothing that matters in PBEsol, so the rearrangement is the defect's own, and reaches too far for this cell.", "The study goes on without counting those runs of the defect, so none of the numbers below is settled. That leaves no calculated state at a charge of +3 and +2, though one there may be stable. It may lie far lower, so any formation energy below may be far too high, and any charge beyond those that were calculated is a guess. As the Fermi level rises through the gap, the defect's charge goes from 0 to −1. (0/−1) lies 0.61 eV above the valence-band top and 2.49 eV below the conduction-band bottom: its hole traps itself on a single Tl (one with 3 O neighbours). That comes from the closed shell's own orbital, counted from the band edge, which avoids the self-interaction that spreads such a carrier. This level moves with that edge, so HSE06's shift is no part of its depth. In our tests a carrier that spreads this far over its neighbours came out 0.2 to 0.3 eV too deep in a cell of the usual size. A missing state could only deepen the acceptor level.", "At a charge of −1, its 4 nearest O (at first 2.52 to 2.86 Å away) move by up to 0.3 Å outwards. At a charge of 0 the defect has the trapped hole. 37% of its orbital is on one Tl, with 34% in all on three O nearby. The Tl's 3 bonds to O, of 2.51 to 2.72 Å, shorten by between 0.19 and 0.33 Å. The Tl moves 0.39 Å relative to those neighbours.", "Formation energy, not settled: 0.61 eV with the Fermi level in mid-gap (1.55 eV at the valence-band top and −0.94 eV at the conduction-band bottom), under the conditions of growth that favour the defect most, with a chemical potential, counted from the element at 0 K, of −0.68 eV for Tl, in equilibrium with solid Tl₂Te₂O₅ from the Materials Project and solid Tl₂TeO₄ from our own calculations. Under the conditions that favour it least, it costs 0.38 eV more. Where the energy is below zero, the defect would form until it had moved the Fermi level.", "At a charge of 0 the defect can capture an electron from the conduction-band bottom, which frees 2.49 eV. Its luminescence isn't settled, since its levels aren't, so these numbers are only for information. The atoms then move, by 6.2 amu^½ Å in mass-weighted distance, and give 0.83 eV to phonons, so the emission peaks at 1.66 eV. Of that relaxation, 0.24 eV is the correction for the cell's size, mostly for the ions' polarisation beyond it. The motion and its forces are only those within the cell. By the forces that set off that motion, the phonons' mean energy is 41 meV, and so the Huang–Rhys factor is 20. That makes the band 0.43 eV wide at half its height in the cold, and 0.53 eV at 300 K. The two states' parabolas cross 0.83 eV up, which is the classical barrier to capture without light. Any error in HSE06's gap passes into these energies.", "At a charge of +3, +2 and +1 at least one starting structure didn't settle, or rearranged the whole cell, and is left out. At a charge of +1, r²SCAN+rVV10's own state would be stable. It is left out, since this method can't put a further hole's energy on the same footing as the trapped first one's, so the defect may well turn positive.", "These further numbers aren't settled. States at a charge of +3, +2 and +1 aren't counted, since the whole cell rearranged. If they are counted, then by r²SCAN+rVV10's own states, at +3, +2, +1, 0 and −1, without the trapped one, (+3/−1) lies 0.65 eV above the valence-band top, the uncounted state at a charge of +2 misses being stable by 0.96 eV and the uncounted state at a charge of +1 misses being stable by 0.22 eV. A carrier in a wide orbital is counted from its band edge there, and moves with it from r²SCAN to HSE06. The energy of so spread a hole depends on the cell. At its one k-point, the perfect crystal's highest filled level lies 0.13 eV below the valence-band top."], "on_the_method": {"known_error": "This sort of defect wasn't checked systematically, but donors' levels deeper than 0.1 eV were 0.4 eV from measured ones on average, and anion vacancies' 0.6 eV; formation energies were 0.5 eV off for Schottky and Frenkel pairs, nearly all in halides, and a like calculation of neutral oxygen vacancies was 0.8 eV off."}}, "run_times": {"this_property": ["Our DFT code, r²SCAN single point (24 atoms, 18 k-points): 15 s on 4 vCPUs (AMD EPYC).", "Our DFT code, r²SCAN single point (24 atoms, 96 k-points): 14 s on 16 vCPUs (AMD EPYC).", "Our DFT code, r²SCAN single point with band energies, 4 runs (24 atoms, 18 k-points): from 8 s (bands at 15 k-points) to 21 s (bands at 74 k-points) on 16 vCPUs (AMD EPYC), summing to 54 s.", "Our DFT code, HSE06 single point with band energies (24 atoms, 18 k-points, bands at 2 k-points): 3.0 min on 16 vCPUs (AMD EPYC).", "Our DFT code, r²SCAN single point with band energies (24 atoms, 50 k-points, bands at 4 k-points): 27 s on 4 vCPUs (Intel Xeon Platinum 8175M).", "Our DFT code, r²SCAN DFPT Γ-point phonons, permittivity and Born charges with their ground state (24 atoms, 36 k-points, further k-points of its own for the field's response): 2.1 min on 16 vCPUs (Intel Xeon 6975P-C).", "pydefect, finite-size charge corrections, 28 runs: 2 to 4 s each on 4 vCPUs (AMD EPYC), summing to 70 s.", "Its runs, timed or not, include those on the perfect crystal, and any on an element, but not those behind its hull of competing phases."]}}